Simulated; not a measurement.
{"material": "Al0.75Sc0.25N with In on 4.17% of the cation sites, stress-free", "wanted": "its permittivity, stiffness and piezoelectric constants", "series": ["Wurtzites with 2 In on cation sites, in a cell of 48 formula units, stress-free: the host changes", "Al0.75Sc0.25N with 2 X on cation sites, in a cell of 48 formula units, stress-free: the element X changes", "Al0.75Sc0.25N with n In on cation sites, in a cell of 48 formula units, stress-free: the number n changes"], "method": "Plane-wave PAW DFT in our DFT code, at 0 K, in a neutral periodic cell of 48 formula units, Al34Sc12In2N48, with a smooth cutoff centred at 570 eV (510 in HSE06). Structures were searched with the learned potential PET-MAD, and relaxed on the forces of r²SCAN+rVV10. The cations are in one fixed quasi-random arrangement. The cell's a and c are relaxed, and it keeps its hexagonal shape. Values in r²SCAN, PBEsol, LDA and HSE06 are each relaxed again in that functional, on its own lattice. Gaps are between the last filled and the first empty level on four k-points that include Γ, after a search for lower electronic states. Optical permittivities and Born charges are by perturbation theory, on k-points that our DFT code refines. The ions' harmonic response, the stiffness and the Berry phases are by finite differences on the k-point (¼, ¼, ¼), and in HSE06 on those four points.", "definitions": "Permittivities are relative and at fixed strain, stiffnesses are at fixed field, and piezoelectric constants are the proper ones. All are those of one domain, with no part from moving walls, hopping defects or a change of phase. Axis 3 is c, from a cation to the anion that it bonds along c, and the tensors are averaged about it. d33f = e33/C33 and e31f = e31 − e33·C13/C33 are a clamped film's, kt² = e33²/(e33² + ε₀·ε33·C33), and the sound speed is the longitudinal one at open circuit. The effective polar frequency is that at which one vibration with all the Born charges' strength would give the ions' part of the permittivity. The shifts are means along axis 3, for a field or a strain along it, and linearity is tested only there. Coordinations are Hoppe's effective ones.", "known_errors": ["Mean errors of r²SCAN+rVV10 against measurements at room temperature, with marks that were set beforehand: undoped wurtzites' stiffness, 5% on 15 values (mark 10%); undoped wurtzites' piezoelectric constants, 17% on 6 values (mark 20%); undoped wurtzites' static permittivity, 8% on 5 values (mark 15%); AlScN's stiffness, 5% on 14 values (mark 10%) and 8% on 6 changes with doping (mark 50%); AlScN's piezoelectric constants e, 10% on 11 values (mark 20%) and 22% on 2 changes with doping (mark 50%); AlScN's piezoelectric constants d, 13% on 7 values (mark 30%); d33 in wurtzite alloys other than AlScN, 57% on 4 values (mark 30%), which misses; their gain in d33, 37% on 6 changes with doping (mark 50%); AlN alloys' coupling, 36% on 7 values (mark 30%) and 65% on 2 changes with doping (mark 50%), which misses; AlN alloys' sound speed, 6% on 5 values (mark 7%) and 20% on 3 changes with doping (mark 50%); AlN alloys' static permittivity, 19% on 8 values (mark 20%); wurtzites' optical permittivity, 12% on 11 values (mark 10%) and 37% on 5 changes with doping (mark 50%), which misses.", "For AlN and its alloys alone, the sizes were off by these amounts: static permittivity −35 to +15% (9 values); constants e −13 to +24% (14 values); constants d −22 to +28% (9 values); coupling −4 to +94% (7 values); stiffness −16 to +14% (19 values); optical permittivity −6 to −3% (3 values).", "Most alloys' measured values are films' or resonators', and laboratories differ by up to about half, so that error may not all be the method's. Strained films, GaN's piezoelectric constants and hosts other than AlN, GaN and ZnO weren't checked against measurements.", "Against denser k-meshes, in three alloys, the semilocal permittivities, stiffnesses and e33 moved by 0.2% at most, and the shears' e by under 2%.", "In 8 polar cells VASP, along our DFT code's patterns of shifts, differed on average by 12.6% in the ions' part of ε33, 1.2% in e33 and 0.3% in C33.", "In 12 nitride alloys, the standard deviation between two or three quasi-random arrangements was 0 to 8% in e33, 1 to 12% in d33f and 0 to 5% in ε33."], "phases": {"wurtzite": {"static_permittivity_33": {"r²SCAN+rVV10": 11.98, "r²SCAN": 12.01, "PBEsol": 12.78, "LDA": 12.53, "HSE06": 11.86}, "static_permittivity_11": {"r²SCAN+rVV10": 9.2, "r²SCAN": 9.24, "PBEsol": 9.75, "LDA": 9.55, "HSE06": 9.03}, "optical_permittivity_33": {"r²SCAN+rVV10": 5.1, "r²SCAN": 5.08, "PBEsol": 5.58, "LDA": 5.5, "HSE06": 4.87}, "optical_permittivity_11": {"r²SCAN+rVV10": 4.88, "r²SCAN": 4.86, "PBEsol": 5.3, "LDA": 5.24, "HSE06": 4.67}, "e33_C_per_m2": {"r²SCAN+rVV10": 2.12, "r²SCAN": 2.04, "PBEsol": 2.21, "LDA": 2.32, "HSE06": 2.13}, "e31_C_per_m2": {"r²SCAN+rVV10": -0.7, "r²SCAN": -0.67, "PBEsol": -0.72, "LDA": -0.76, "HSE06": -0.69}, "e15_C_per_m2": {"r²SCAN+rVV10": -0.29, "r²SCAN": -0.27, "PBEsol": -0.3, "LDA": -0.31, "HSE06": -0.28}, "d33_pm_per_V": {"r²SCAN+rVV10": 13.5, "r²SCAN": 12.7, "PBEsol": 16.3, "LDA": 16.9, "HSE06": 13.6}, "d31_pm_per_V": {"r²SCAN+rVV10": -5.2, "r²SCAN": -4.9, "PBEsol": -6.2, "LDA": -6.4, "HSE06": -5.2}, "d15_pm_per_V": {"r²SCAN+rVV10": -2.8, "r²SCAN": -2.7, "PBEsol": -3.2, "LDA": -3.2, "HSE06": -2.7}, "d33f_pm_per_V": {"r²SCAN+rVV10": 8.33, "r²SCAN": 8.0, "PBEsol": 9.56, "LDA": 9.74, "HSE06": 8.44}, "e31f_C_per_m2": {"r²SCAN+rVV10": -1.76, "r²SCAN": -1.67, "PBEsol": -1.92, "LDA": -2.06, "HSE06": -1.77}, "thickness_coupling_kt2_percent": {"r²SCAN+rVV10": 14.3, "r²SCAN": 13.3, "PBEsol": 15.7, "LDA": 16.9, "HSE06": 14.6}, "C33_GPa": {"r²SCAN+rVV10": 254, "r²SCAN": 255, "PBEsol": 231, "LDA": 238, "HSE06": 252}, "C11_GPa": {"r²SCAN+rVV10": 323, "r²SCAN": 322, "PBEsol": 304, "LDA": 319, "HSE06": 326}, "C12_GPa": {"r²SCAN+rVV10": 146, "r²SCAN": 142, "PBEsol": 142, "LDA": 151, "HSE06": 145}, "C13_GPa": {"r²SCAN+rVV10": 127, "r²SCAN": 125, "PBEsol": 125, "LDA": 134, "HSE06": 127}, "C44_GPa": {"r²SCAN+rVV10": 101, "r²SCAN": 101, "PBEsol": 94, "LDA": 98, "HSE06": 103}, "sound_speed_along_c_km_per_s": {"r²SCAN+rVV10": 9.1, "r²SCAN": 9.1, "PBEsol": 8.77, "LDA": 8.86, "HSE06": 9.09}, "gap_eV": {"r²SCAN+rVV10": 3.92, "r²SCAN": 3.95, "PBEsol": 3.42, "LDA": 3.43, "HSE06": 4.77}, "lattice_constants_A": {"r²SCAN+rVV10": [3.233, 5.043], "r²SCAN": [3.237, 5.055], "PBEsol": [3.239, 5.038], "LDA": [3.214, 4.991], "HSE06": [3.235, 5.041]}, "what_explains_them_in_r²SCAN+rVV10": {"c_over_a": 1.56, "mean_u": 0.3895, "least_and_most_buckling_of_a_column_A": [0.35, 0.65], "volume_per_cation_site_A3": 22.83, "density_g_per_cm3": 3.575, "by_element": {"Al": {"coordination": 4.0, "bond_A": 1.903, "bader_charge_e": 2.49, "born_charge_11_33_e": [2.61, 2.72], "shift_against_N_pm_per_MV_per_cm": 0.24, "shift_against_N_pm_per_percent_of_strain": 0.93}, "Sc": {"coordination": 4.0, "bond_A": 2.077, "bader_charge_e": 1.89, "born_charge_11_33_e": [2.99, 3.26], "shift_against_N_pm_per_MV_per_cm": 0.43, "shift_against_N_pm_per_percent_of_strain": 2.27}, "In": {"coordination": 4.0, "bond_A": 2.123, "bader_charge_e": 1.53, "born_charge_11_33_e": [2.71, 2.93], "shift_against_N_pm_per_MV_per_cm": 0.31, "shift_against_N_pm_per_percent_of_strain": 1.37}, "N": {"coordination": 3.8, "bond_A": 1.937, "bader_charge_e": -2.3, "born_charge_11_33_e": [-2.71, -2.86]}}, "largest_shear_stress_that_the_held_shape_leaves_GPa": 0.4, "effective_polar_frequency_11_33_per_cm": [616, 514], "ions'_part_of_the_permittivity_33": {"linear": 6.88, "between fields of ±1 MV/cm": 6.87}, "with_the_ions_clamped": {"e33_C_per_m2": -0.53, "C33_GPa": 387}, "ions'_part_of_e33_C_per_m2": {"linear": 2.64, "between strains of ±0.5%": 2.65}}}}, "changes": {"from": "AlN with Sc on 25% of the cation sites, stress-free", "the wurtzite phase's static permittivity along c": {"r²SCAN+rVV10": 0.01, "r²SCAN": 0.03, "PBEsol": -0.02, "LDA": -0.05, "HSE06": 0.0, "methods_agree_on_the_sign": "too close to tell"}, "the wurtzite phase's e33, in C/m²": {"r²SCAN+rVV10": -0.13, "r²SCAN": -0.13, "PBEsol": -0.15, "LDA": -0.17, "HSE06": -0.14, "methods_agree_on_the_sign": "yes"}, "the wurtzite phase's d33 with its plane clamped, in pm/V": {"r²SCAN+rVV10": -0.73, "r²SCAN": -0.66, "PBEsol": -0.99, "LDA": -1.1, "HSE06": -0.76, "methods_agree_on_the_sign": "yes"}, "the wurtzite phase's thickness coupling kt², in %": {"r²SCAN+rVV10": -1.8, "r²SCAN": -1.7, "PBEsol": -2.3, "LDA": -2.6, "HSE06": -2.0, "methods_agree_on_the_sign": "yes"}, "the wurtzite phase's C33, in GPa": {"r²SCAN+rVV10": 6, "r²SCAN": 4, "PBEsol": 7, "LDA": 8, "HSE06": 6, "methods_agree_on_the_sign": "yes"}}, "r²SCAN+rVV10_structure_of_the_wurtzite_phase": {"cell_A": [[9.7, 0.0, 0.0], [0.0, 11.2, 0.0], [0.0, 0.0, 10.086]], "fractional_positions": {"Al": "0.9987 0.0042 0.0005; 0.1615 0.2512 0.0017; 0.0003 0.1626 0.2513; 0.1644 0.4076 0.2495; 0.9944 0.0007 0.5018; 0.1536 0.2531 0.5011; 0.9964 0.1640 0.7515; 0.1612 0.4150 0.7532; 0.0006 0.4965 0.9996; 0.1594 0.9234 0.2569; 0.9971 0.4979 0.5061; 0.1585 0.7545 0.5121; 0.9930 0.6666 0.7491; 0.1606 0.9216 0.7480; 0.3312 0.1739 0.2620; 0.5023 0.4102 0.2565; 0.5099 0.2489 0.4990; 0.3325 0.4953 0.0072; 0.5018 0.7488 0.9968; 0.5063 0.9221 0.2573; 0.5098 0.7526 0.5055; 0.5030 0.9143 0.7461; 0.8359 0.2451 0.0050; 0.6678 0.1611 0.2578; 0.6736 0.9975 0.5038; 0.8344 0.2455 0.4997; 0.6739 0.1592 0.7464; 0.6639 0.5037 0.0039; 0.8351 0.7505 0.9946; 0.8353 0.9235 0.2534; 0.6735 0.5036 0.5011; 0.8326 0.7520 0.5078; 0.6727 0.6743 0.7535; 0.8400 0.9162 0.7484", "Sc": "0.1590 0.7526 0.9844; 0.3306 0.0010 0.0067; 0.5041 0.2528 0.0017; 0.3330 0.9965 0.4834; 0.3285 0.1664 0.7353; 0.5034 0.4170 0.7426; 0.3339 0.6729 0.2440; 0.3283 0.4957 0.4861; 0.3353 0.6664 0.7414; 0.6728 0.9946 0.9933; 0.8333 0.4107 0.2425; 0.6668 0.6740 0.2435", "In": "0.0014 0.6700 0.2534; 0.8343 0.4119 0.7533", "N": "0.9998 0.0029 0.1917; 0.1644 0.2451 0.1933; 0.9979 0.1630 0.4400; 0.1458 0.4103 0.4355; 0.9992 0.0030 0.6900; 0.1451 0.2565 0.6889; 0.9984 0.1688 0.9428; 0.1656 0.4155 0.9440; 0.0144 0.4925 0.1839; 0.1709 0.7712 0.1870; 0.9977 0.6651 0.4646; 0.1463 0.9110 0.4434; 0.0123 0.5071 0.6926; 0.1513 0.7578 0.7040; 0.9832 0.6543 0.9376; 0.1554 0.9301 0.9340; 0.3329 0.0060 0.2262; 0.5021 0.2452 0.2105; 0.3300 0.1851 0.4541; 0.5180 0.4123 0.4465; 0.3329 0.9851 0.6922; 0.5172 0.2400 0.6872; 0.3230 0.1749 0.9427; 0.5004 0.4287 0.9483; 0.3330 0.4837 0.2035; 0.4992 0.7695 0.1833; 0.3323 0.6836 0.4604; 0.5194 0.9111 0.4436; 0.3196 0.4895 0.6888; 0.5163 0.7550 0.6918; 0.3422 0.6578 0.9550; 0.4972 0.9061 0.9328; 0.6677 0.0016 0.2014; 0.8325 0.2318 0.1928; 0.6707 0.1614 0.4457; 0.8341 0.4143 0.4547; 0.6713 0.9954 0.6962; 0.8346 0.2325 0.6858; 0.6805 0.1699 0.9334; 0.8306 0.4133 0.9696; 0.6525 0.4968 0.1901; 0.8335 0.7696 0.1803; 0.6713 0.6680 0.4493; 0.8349 0.9154 0.4446; 0.6682 0.5189 0.6874; 0.8344 0.7537 0.6956; 0.6689 0.6682 0.9467; 0.8508 0.9103 0.9351"}}, "run_times": ["one phase's search with PET-MAD, and its r²SCAN+rVV10 relaxations in our DFT code, 2 runs (96 atoms): 145 to 260 s each on 8 vCPUs (AMD EPYC).", "r²SCAN+rVV10 relaxations and responses to fields and strains, for 1 phase, in our DFT code (96 atoms): 65 s on one H200.", "the phases relaxed again in r²SCAN, in our DFT code, with steps from PET-MAD (96 atoms): 28 s on 8 vCPUs (AMD EPYC).", "r²SCAN relaxations and responses to fields and strains, for 1 phase, in our DFT code (96 atoms): 39 s on one H100.", "the phases relaxed again in PBEsol, in our DFT code, with steps from PET-MAD (96 atoms): 70 s on 8 vCPUs (AMD EPYC).", "PBEsol relaxations and responses to fields and strains, for 1 phase, in our DFT code (96 atoms): 34 s on one H200.", "the phases relaxed again in LDA, in our DFT code, with steps from PET-MAD (96 atoms): 50 s on 8 vCPUs (AMD EPYC).", "LDA relaxations and responses to fields and strains, for 1 phase, in our DFT code (96 atoms): 30 s on one H200.", "HSE06 relaxations and responses to fields and strains, for 1 phase, in our DFT code (96 atoms): 117 s on one H200."]}